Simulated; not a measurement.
{"formula": "Sc2TiO5", "space_group": "Cmcm", "property": "quasiparticle band gap", "method": {"name": "G₀W₀ from r²SCAN with the DFT code's correction for the incomplete basis, without phonons or spin–orbit coupling", "program": "The DFT code, with the basis correction from", "known_error": "In our tests on 28 compounds of Ti, V or Cr, G₀W₀ from r²SCAN with the basis correction and the self-energy's diagonal alone missed 9 measured band gaps by 0.3 eV on average (by 6% in the median) and by 0.9 at worst, and was too wide in 7 and too narrow in 2. It lay from 0.27 eV below to 2.61 eV above the 19 measured optical gaps, which excitons can lower, and differed from them by 32% in the median. Spin–orbit coupling was included in 24 of those tests."}, "notes": ["Excitons absorb light below this gap: by some tens of meV in a covalent semiconductor, by up to several tenths of an eV in an oxide, and by 1 to 4 eV where molecular ions or separate groups, such as NO₂⁻ or VO₄³⁻, hold them.", "Coordinates of k are in the reciprocal axes of the conventional cell."], "caution": "The crystal's structure or ground state is in some doubt; see the notes after the results.", "values": {"band_gap_eV": 5.21, "gap_type": "indirect", "valence_top_at": "near k = (0.29, 0, 0)", "conduction_bottom_at": "Γ", "least_direct_gap_eV": 5.29, "least_direct_gap_at": "Γ", "numerical_error_eV": 0.25, "quasiparticle_weight_at_valence_top": 0.75, "quasiparticle_weight_at_conduction_bottom": 0.74, "gap_between_the_same_states_in_r²SCAN_eV": 3.63, "gap_between_the_same_states_with_bare_exchange_eV": 16.5}, "structure": {"cell": {"a": 3.872, "b": 10.256, "c": 10.063}, "sites": [["Sc", "8f", 0, 0.142, 0.0649], ["Ti", "4c", 0, 0.8222, 0.25], ["O", "4c", 0, 0.2634, 0.25], ["O", "8f", 0, 0.0488, 0.6205], ["O", "8f", 0, 0.2993, 0.5838]], "relaxed_in": "r²SCAN", "starting_structure": "a calculated one from the Open Quantum Materials Database"}, "ground_state": {"method": "r²SCAN", "program": "dft", "energy_above_hull_meV_per_atom": 7, "band_gap_eV": 3.62, "magnetic_order": "none"}, "notes_on_the_results": {"notes": ["On 24 k-points, with the screening and the empty bands cut off at 100 eV, G₀W₀'s gap is an unconverged 5.30 eV between the final edge states. Extrapolating the mesh, from 12 and 24 points, changes that by −0.01 eV. The DFT code's own correction for the incomplete basis, taken from two further runs on that finer mesh, one without it and one with it and with the program's own choice of bands and screening cutoff, changes it by −0.09 eV. An edge lies between the mesh's points, where the correction is interpolated. The numerical error is about ±0.25 eV, mostly from the basis. The basis's share of that error isn't measured for this crystal, but is taken as 40% of the correction, and at least 0.25 eV.", "The compact d levels of Ti converge very slowly with the basis in GW, so where they form a band edge, the gap rests on the DFT code's correction for that basis, and may be off by a few tenths of an eV. Its accuracy isn't established for Ti, where the error may be larger.", "As is usual, this G₀W₀ takes only the self-energy's diagonal, and linearises the quasiparticle equation. The weights Z are from the runs without the basis correction.", "The DFT code gives the quasiparticle levels and their correction for the basis, and our own scripts extrapolate them in k-points and interpolate them onto a denser mesh of k-points.", "The remaining notes are on the crystal's structure and ground state.", "The crystal lies 7 meV per atom above another structure of this formula, one from the Materials Project in space group Cmc2_1."]}, "run_times": {"this_property": ["G₀W₀@r²SCAN quasiparticle energies with their ground state, 2 runs (16 atoms, 518 bands, 100 eV screening cutoff): 19 s (12 k-points) and 50 s (24 k-points) on 4 vCPUs (AMD EPYC).", "r²SCAN single point with band energies (16 atoms, 48 k-points, bands at 9 k-points): 8 s on 4 vCPUs (Intel Xeon).", "G₀W₀@r²SCAN quasiparticle energies without the basis correction, with their ground state (16 atoms, 24 k-points, 518 bands, 100 eV screening cutoff): 2.1 min on 4 vCPUs (Intel Xeon).", "G₀W₀@r²SCAN quasiparticle energies with the basis correction, with their ground state (16 atoms, 24 k-points, 386 bands, 101 eV screening cutoff): 2.1 min on 4 vCPUs (Intel Xeon).", "Together these used 22 vCPU-minutes."]}}